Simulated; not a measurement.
{"formula": "Cu2MgSnS4", "space_group": "I-42m", "property": "point defect", "of": {"defect": "Cu on Mg's site"}, "method": {"name": "DD-RSH-CAM supercell at one k-point, with the atoms held where r²SCAN left them after a search in PBEsol, and corrected for its size", "program": "VASP 6.6.1, with our DFT code for the band gap and the permittivities, and pydefect 0.10.1 for the correction"}, "notes": ["Charges from +1 to −3 were calculated, in a supercell of 48 atoms whose images lie 10.3 Å apart. There, at one mean-value k-point, away from Γ, VASP relaxed 16 defect structures with PBEsol, and then, with r²SCAN, the best at each charge that the defect held. A relaxation stops, often at its first step in the second functional, once it is predicted to gain under 4 meV more in the first or 8 meV in the second, and that gain is counted. One that runs out of steps may have up to 50 meV left. The size correction (after Kumagai and Oba) uses a static permittivity of 9.9 to 10.2 by axis.", "Where Cu has a partly filled d or f shell, its levels are less sure, since its structures and spins come from semilocal functionals, and a hybrid too can misplace such a shell.", "Only the nearest neighbours are listed, so longer bonds may be left out.", "The remaining notes are on the crystal's structure and ground state.", "r²SCAN puts Cu's and Ag's filled d levels too high, so such a compound's gap is typically 0.6 to 1.1 eV too narrow, and can close."], "caution": "Some of these results are doubtful; see the notes after them.", "values": {"host_band_gap_eV": 2.07, "stable_charges": [0, -1], "transition_levels": [{"charges": "0/-1", "above_valence_band_eV": 1.2, "below_conduction_band_eV": 0.88}]}, "structure": {"cell": {"a": 5.523, "c": 10.813}, "sites": [["Cu", "4d", 0, 0.5, 0.25], ["Mg", "2a", 0, 0, 0], ["Sn", "2b", 0, 0, 0.5], ["S", "8i", 0.2484, 0.2484, 0.3641]], "relaxed_in": "r²SCAN", "starting_structure": "a calculated one, made by putting other elements into a structure from the Materials Project or the Crystallography Open Database and relaxing it with the learned potential PET-OMat"}, "ground_state": {"method": "r²SCAN", "program": "our DFT code", "energy_above_hull_meV_per_atom": 19, "magnetic_order": "none"}, "notes_on_the_results": {"notes": ["VASP then ran DD-RSH-CAM on four of the defect's structures and on the perfect cell, with the atoms held. Those are the states that were stable in r²SCAN or might become so, with any other spin that lay lowest in PBEsol but that neither of the two could hold, and the hybrid hasn't tested any other charge. The valence-band top is the perfect cell's highest level, moved by r²SCAN's step from its k-point to the true top, and the gap of 2.1 eV is DD-RSH-CAM's by our DFT code. These values leave out spin–orbit coupling, which narrows the ground state's gap by 0.03 eV. DD-RSH-CAM's share of exact exchange falls from 100% at short range to 13% at long range, which is the inverse of the crystal's electronic permittivity, and is half way between at 0.4 Å. In our tests DD-RSH-CAM gives Cu₂O its measured gap, but makes those of CuCl, CuBr and CuI 0.5 to 0.8 eV too wide.", "As the Fermi level rises through the gap, the defect's charge goes from 0 to −1. (0/−1) lies 1.20 eV above the valence-band top and 0.88 eV below the conduction-band bottom. No positive state was found to be stable in the gap.", "Counting from the valence-band top, the study from r²SCAN's energies, in HSE06's gap of 1.5 eV, has (+1/−1) at 0.35 eV. That puts (+1/−1) 1.13 eV below HSE06's conduction-band bottom.", "At a charge of −1, it has 4 S at 2.32 Å, where Mg had 4 S at 2.45 Å. At a charge of 0, with one unpaired electron and 90% of the atoms' spin on one Cu, it has 4 S at 2.32 Å, where Mg had 4 S at 2.45 Å.", "In DD-RSH-CAM some of the charge is in a band at a charge of +1, so that state is left out.", "These further numbers aren't settled. A state at a charge of +1 isn't counted, since some of the charge is in a band. If it is counted, then by DD-RSH-CAM's own states, at +1, 0, −1 and −3, (+1/0) lies 0.15 eV above the valence-band top. The energy of so spread a hole depends on the cell. At its one k-point, the perfect crystal's highest filled level lies 0.09 eV below the valence-band top, and the hole gains up to 0.24 eV by exchange with itself."], "on_the_method": {"known_error": "This sort of defect wasn't checked systematically, but donors' levels deeper than 0.1 eV were 0.4 eV from measured ones on average, and anion vacancies' 0.2 eV."}}, "run_times": {"this_property": ["Our DFT code, r²SCAN DFPT permittivity and Born charges with their ground state (8 atoms, 245 k-points, 980-point k-mesh for the density and further k-points of its own for the field's response): 71 s on 16 vCPUs (AMD EPYC).", "Our DFT code, RPA@r²SCAN dielectric matrix at one q-point with its ground state (8 atoms, 4 k-points, 688 empty bands, 150 eV screening cutoff): 12 s on 16 vCPUs (AMD EPYC).", "Our DFT code, DD-RSH-CAM single point (8 atoms, 5×5×5 k-mesh): 52 s on 16 vCPUs (AMD EPYC).", "Our DFT code, DD-RSH-CAM's screened stand-in single point with band energies (8 atoms, 5×5×5 k-mesh, bands at 1 k-point): 72 s on 16 vCPUs (AMD EPYC).", "Our DFT code, HSE06 single point with band energies (8 atoms, 5×5×5 k-mesh, bands at 1 k-point): 47 s on 16 vCPUs (AMD EPYC).", "Our DFT code, r²SCAN single point with band energies (8 atoms, 147 k-points, bands at 4 k-points): 9 s on 4 vCPUs (AMD EPYC).", "Our DFT code, r²SCAN DFPT Γ-point phonons, permittivity and Born charges with their ground state (8 atoms, 245 k-points, 980-point k-mesh for the density and further k-points of its own for the field's response): 80 s on 16 vCPUs (AMD EPYC).", "pydefect, finite-size charge corrections, 21 runs: 1 to 4 s each on 4 vCPUs (Intel Xeon), summing to 43 s.", "Its runs, timed or not, include those on the perfect crystal, and the semilocal search for the defect's structures."]}}